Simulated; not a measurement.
{"formula": "Cu2In2SiS6", "space_group": "Cc", "property": "piezoelectric response", "method": {"name": "r²SCAN, from the Berry phases and stresses of strained cells, the Born charges and the vibrations at Γ, at 0 K", "program": "dft", "known_error": "In our tests of r²SCAN on three crystals like wurtzite, d₃₃ was 2 to 20% from the measured one, and a soft crystal's coefficients, or those whose electrons' and atoms' parts largely cancel, can be much further off."}, "notes": ["The coefficients are the independent ones of one domain, in Voigt's notation, with x along a and y in the plane of a and b. e is for a held strain, and d for a free crystal. Both change sign in the inverted crystal.", "The remaining notes are on the crystal's structure and ground state.", "r²SCAN puts Cu's and Ag's filled d levels too high, so such a compound's gap is typically 0.6 to 1.1 eV too narrow, and can close."], "values": {"largest_longitudinal_e_C_per_m2": 0.45, "largest_longitudinal_d_pC_per_N": 6.4, "largest_shear_d_pC_per_N": 11.0, "size_of_hydrostatic_d_pC_per_N": 3.7, "largest_longitudinal_g_mV_m_per_N": 59.3, "largest_thickness_coupling_k2_percent": 2.1, "largest_shear_thickness_coupling_k2_percent": 3.4, "largest_clamped_film_e31f_C_per_m2": 0.37, "largest_harvesting_figure_GPa": 1.3, "e_C_per_m2": {"e11": -0.26, "e12": -0.18, "e13": -0.05, "e15": 0.04, "e24": 0.22, "e26": -0.21, "e31": 0.05, "e32": 0.15, "e33": -0.44, "e35": -0.07}, "d_pC_per_N": {"d11": -2.6, "d12": -1.6, "d13": 0.7, "d15": 0.8, "d24": 8.0, "d26": -7.6, "d31": 1.8, "d32": 3.1, "d33": -6.4, "d35": -0.6}, "elastic_constants_GPa": {"C11": 93.1, "C12": 26.5, "C13": 30.1, "C22": 85.3, "C23": 26.3, "C33": 89.2, "C44": 25.1, "C55": 30.5, "C66": 24.6, "C15": -1.3, "C25": -1.8, "C35": 6.0, "C46": -2.6}}, "structure": {"cell": {"a": 11.919, "b": 6.812, "c": 12.011, "beta": 110.34}, "sites": [["Cu", "4a", 0, 0.1156, 0], ["Cu", "4a", 0.2008, 0.2714, 0.6548], ["In", "4a", 0.0167, 0.3814, 0.3053], ["In", "4a", 0.3416, 0.0711, 0.9984], ["Si", "4a", 0.267, 0.2407, 0.2401], ["S", "4a", 0.0196, 0.2276, 0.4967], ["S", "4a", 0.1906, 0.2607, 0.0536], ["S", "4a", 0.1947, 0.0119, 0.7912], ["S", "4a", 0.2143, 0.5, 0.3048], ["S", "4a", 0.3824, 0.2496, 0.6087], ["S", "4a", 0.4546, 0.242, 0.3069]], "relaxed_in": "r²SCAN", "starting_structure": "a calculated one from the Materials Project"}, "ground_state": {"method": "r²SCAN", "program": "dft", "energy_above_hull_meV_per_atom": 47, "magnetic_order": "none"}, "notes_on_the_results": {"notes": ["The longitudinal e is largest in size along (x, y, z) = (0.12, 0.00, 0.99), at −0.45 C/m². Of that, +0.37 comes from the electrons with the atoms held, and −0.82 from the atoms' shifts.", "A plate's most nearly longitudinal thickness vibration has a coupling k² of up to 2.1%, with the plate's normal along (x, y, z) = (0.08, 0.00, 1.00). Along it, the static permittivity with the cell held is 11.7, and the stiffness against stretching is 91 GPa. A shear thickness vibration's k² is up to 3.4%, with the normal along b. Its motion is along (x, y, z) = (−0.68, 0.00, 0.74), with an e of 0.30 C/m² in size and a stiffness at zero field of 27.4 GPa. The static permittivity along that normal is 10.8.", "In a film that its substrate holds in the plane, the transverse coefficient e₃₁,f, which is the charge on its faces for a stretch in the plane, is up to 0.37 C/m² in size, with the film's normal along (x, y, z) = (−0.17, 0.86, 0.48). With that normal, e₃₁,f is −0.37 C/m² for a stretch along (x, y, z) = (−0.22, −0.51, 0.83), against −0.06 for one across that. Of the −0.37, +0.20 comes from the electrons with the atoms held, and −0.57 from the atoms' shifts. The harvesting figure e₃₁,f²/ε is up to 1.3 GPa, with the normal along (x, y, z) = (−0.11, 0.87, 0.49), where e₃₁,f is 0.36 C/m² in size and the film's relative permittivity is 11.4.", "In size, the largest longitudinal d is 6.4 pC/N, along (x, y, z) = (0.00, 0.00, 1.00). The largest voltage coefficient g of a plate with electrodes on its faces, which is d over the free crystal's permittivity, both along its normal, is 59.3 mV m/N, along (x, y, z) = (0.05, 0.00, 1.00). The largest shear coefficient of any cut is 11.0 pC/N in size, with the field along b, and the shear in a plane that contains the field. The hydrostatic coefficient, which is the polarisation that an equal pressure on all sides gives, is 3.7 pC/N in size."]}, "run_times": {"this_property": ["r²SCAN DFPT Γ-point phonons, permittivity and Born charges with their ground state (22 atoms, 98 k-points, further k-points of its own for the field's response): 8.7 min on 16 vCPUs (AMD EPYC).", "r²SCAN single point with Berry-phase polarisation, 9 runs (22 atoms, 7×7×7 k-mesh): 43 s to 2.3 min each on 16 vCPUs (AMD EPYC), summing to 11 min.", "Together these used 5.3 vCPU-hours."]}}